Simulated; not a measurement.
{"formula": "Sc6IrO12", "space_group": "R-3", "property": "lattice thermal conductivity", "of": {"temperature_K": 600}, "method": {"name": "the phonons' Boltzmann equation with three-phonon, four-phonon and isotope scattering but none by spins, and wave-like tunnelling between branches, on forces from r²SCAN", "program": "The DFT code, phono3py 4.13 and FourPhonon 1.3, with our own scripts for the force constants", "known_error": "In our test of r²SCAN near 300 K on 7 crystals with such strongly damped phonons, it was typically a factor of 1.4 from the measured value, and mostly too low. None of those was a metal or a magnet, or held hydrogen."}, "notes": ["The crystal is taken as perfectly ordered, and any mixing of its elements on one kind of site, as in a solid solution, would usually lower the conductivity, and greatly if their masses differ widely.", "The conductivity is a mean over directions, for the perfect lattice as it is at 0 K, whether or not that survives to this temperature.", "The force constants were fitted to the forces in 38 randomly displaced supercells, with Born charges found by perturbation theory with PBEsol+U, on the crystal as relaxed in that, with a U of 2.5 eV on Ir.", "The strongest bonds set the cubic forces' share, which says little of a loosely held atom.", "The carriers' medians are weighted by the heat that each mode carries, and that of the free path needn't be the product of the other two. These medians follow whichever modes still carry the heat, so more scattering can raise them.", "Branches are counted from the lowest at each wavevector.", "The phonons' mesh has 375 wavevectors, and a listed mode's share of the heat is that of all its equivalent wavevectors together. The modes nearest Γ also stand for the longer waves that the mesh misses, so their shares, and those of the lowest frequencies, depend on the mesh. The four-phonon rates are sampled at random, so the lifetime and share of a mode that is scattered mostly that way can be far off.", "Tunnelling between branches is in the conductivity, and is left out of the shares of the heat and of the medians.", "The grains' walls are taken to scatter every phonon. The values by axis within one grain have the bulk crystal's tunnelling.", "An element's sites are numbered in the order in which the structure lists them.", "The heat capacity and the diffusivity too are the vibrations' alone.", "Wavevectors q are in the reciprocal axes of the conventional cell. After ≡ comes the shortest equivalent one.", "The values leave out spin–orbit coupling.", "The remaining notes are on the crystal's structure and ground state.", "With spin–orbit coupling a gap in r²SCAN is usually too narrow, so it needn't be nearer the real one than the gap without.", "The magnetic orders were compared without spin–orbit coupling, which is strong on Ir, and can change which is lowest.", "r²SCAN can choose the wrong magnetic order, or give one to a crystal that really has none."], "caution": "Some of these results are doubtful; see the notes after them.", "structure": {"cell": {"a": 9.237, "c": 8.721}, "sites": [["Sc", "18f", 0.0343, 0.2498, 0.64], ["Ir", "3a", 0, 0, 0], ["O", "18f", 0.0271, 0.188, 0.8816], ["O", "18f", 0.0252, 0.2177, 0.3953]], "relaxed_in": "r²SCAN", "starting_structure": "a calculated one from the Alexandria database"}, "values": {"conductivity_W_per_m_K": 3.5, "conductivity_by_axis_W_per_m_K": {"a": 3.4, "b": 3.4, "c": 3.8}, "isotopically_pure_conductivity_W_per_m_K": 3.5, "conductivity_in_100_nm_grains_W_per_m_K": 2.9, "conductivity_by_axis_within_one_100_nm_grain_W_per_m_K": {"a": 2.9, "b": 2.9, "c": 3.1}, "frequency_below_which_heat_is_carried_in_100_nm_grains_cm-1": {"50%": 84, "90%": 314}, "percent_of_heat_by_the_lowest_three_branches_in_100_nm_grains": 70, "lattice_thermal_diffusivity_mm2_per_s": 1.0, "isochoric_heat_capacity_MJ_per_m3_K": 3.39, "heat_carriers": {"median_free_path_nm": 21, "median_speed_km_per_s": 3.9, "median_lifetime_ps": 4.7, "percent_of_heat_capacity_that_carries_half_the_heat": 0.37}, "frequency_below_which_heat_is_carried_cm-1": {"50%": 69, "90%": 267}, "percent_of_heat_by_frequency_cm-1": {"0 to 50": 29, "50 to 100": 43, "100 to 150": 9, "150 to 200": 4, "200 to 250": 3, "250 to 300": 3, "300 to 350": 2, "350 to 400": 2, "over 400": 5}, "percent_of_heat_by_branch": {"1": 19, "2": 35, "3": 23, "4": 2, "5": 1, "6": 1, "7 to 57": 19}, "modes_that_carry_the_most_heat": [{"branch": 2, "at": "q = (1/5, 0, 0)", "equivalent_wavevectors": 6, "frequency_cm-1": 36, "speed_km_per_s": 4.5, "lifetime_ps": 20, "percent_of_heat": 9.2}, {"branch": 3, "at": "q = (1/5, 0, 0)", "equivalent_wavevectors": 6, "frequency_cm-1": 59, "speed_km_per_s": 6.8, "lifetime_ps": 6.9, "percent_of_heat": 7.3}, {"branch": 3, "at": "q = (0, 1/5, 1/5)", "equivalent_wavevectors": 6, "frequency_cm-1": 86, "speed_km_per_s": 6.9, "lifetime_ps": 5.6, "percent_of_heat": 5.1}, {"branch": 2, "at": "q = (1/5, 0, 1/5)", "equivalent_wavevectors": 6, "frequency_cm-1": 49, "speed_km_per_s": 4.3, "lifetime_ps": 13, "percent_of_heat": 4.6}, {"branch": 1, "at": "q = (1/5, 0, 0)", "equivalent_wavevectors": 6, "frequency_cm-1": 28, "speed_km_per_s": 3.6, "lifetime_ps": 14, "percent_of_heat": 4.2}, {"branch": 3, "at": "q = (1/5, 0, 1/5)", "equivalent_wavevectors": 6, "frequency_cm-1": 80, "speed_km_per_s": 6.5, "lifetime_ps": 3.9, "percent_of_heat": 3.2}, {"branch": 3, "at": "q = (0, 0, 1/5)", "equivalent_wavevectors": 2, "frequency_cm-1": 59, "speed_km_per_s": 7.5, "lifetime_ps": 7.0, "percent_of_heat": 3.0}, {"branch": 2, "at": "q = (0, 0, 1/5)", "equivalent_wavevectors": 2, "frequency_cm-1": 33, "speed_km_per_s": 4.2, "lifetime_ps": 20, "percent_of_heat": 2.8}], "heat_capacity_weighted_anharmonic_linewidth_percent_of_frequency": 5.2, "cubic_forces_at_classical_thermal_displacements_percent_of_harmonic": 21, "four_phonon_percent_of_heat_carrying_phonons_scattering": 21, "tunnelling_percent_of_conductivity": 30}, "ground_state": {"method": "r²SCAN", "program": "dft", "energy_above_hull_meV_per_atom": 4, "magnetic_order": "antiferromagnetic"}, "notes_on_the_results": {"notes": ["The forces are those of the antiferromagnetic state that was calculated, at 0 K. Its spins then have less symmetry than the crystal, so the fit averages the force constants over their domains, and misses the harmonic forces by 0.2%. Heat that the spins carry is left out, and so is their scattering of phonons. That scattering would lower the lattice's part, above all where the spins are disordered. In our test at 300 K, MnF₂, MnO and MnTe, and NiO and Fe₂O₃ with a U, came out at 0.7 to 1.4 times their measured conductivities, but Cr₂O₃ at 3.4 times.", "The conductivity would be 22% higher without four-phonon scattering, and 1% higher in the relaxation-time approximation.", "Our own correction for the longest sound waves, which phono3py's mesh samples poorly, gives 13% of the conductivity.", "Tunnelling isn't calculated again for the mean values without four-phonon scattering, with one isotope of each element and in grains, but is held at 1.1 W/(m K).", "By the fitted force constants, the lowest optical mode at Γ is 145 cm⁻¹, moving the atoms mostly perpendicular to c, with 44% of its kinetic energy on Sc, 28% on O (21% on O1) and 28% on Ir; and the lowest mode of the waves that double the cell, at q = (0, 1/2, 1) ≡ (1/2, 1/2, 0), is 69 cm⁻¹, with 58% of its kinetic energy on Sc and 42% on O (26% on O1 and 16% on O2).", "At 600 K its phonons are strongly damped. Heat then also shifts their frequencies, which is left out, and can change the value by a third or more.", "A separate calculation of its harmonic spectrum, by frozen waves, found no imaginary mode at its own wavevectors.", "The remaining notes are on the crystal's structure and ground state.", "The ground state's band edges weren't searched for again with spin–orbit coupling, so its gap with that may be too wide.", "Without a U, the gap in r²SCAN of a compound with moments on an open d shell can be several times too narrow."]}, "run_times": {"this_property": ["Drawing of randomly displaced supercells: 2 s on 4 vCPUs (AMD EPYC).", "r²SCAN single point, 42 runs (spin-polarised): from 39 s (152 atoms, 4 k-points) to 3.8 min (190 atoms, 6 k-points) on 16 vCPUs, summing to 72 min.", "PBEsol+U single point, 3 runs (38 atoms, spin-polarised): from 12 s (24 k-points) to 36 s (108 k-points) on 16 vCPUs (AMD EPYC), summing to 82 s.", "PBEsol+U relaxation (38 atoms, 60 k-points, spin-polarised, 6 steps): 36 s on 16 vCPUs (AMD EPYC).", "PBEsol+U single point with band energies, 2 runs (38 atoms, 108 k-points, spin-polarised): 44 s (bands at 29 k-points) and 86 s (bands at 175 k-points) on 16 vCPUs (AMD EPYC).", "PBEsol+U DFPT permittivity and Born charges with their ground state (38 atoms, 108 k-points, 144-point k-mesh for the field's response in a reduced basis, spin-polarised): 18 min on 32 vCPUs (Intel Xeon).", "phono3py and FourPhonon, phonon Boltzmann transport with three-phonon scattering and randomly sampled four-phonon processes, after a fit of force constants to given forces (19 atoms, 375 three-phonon q-points): 3.0 min on 16 vCPUs (Intel Xeon).", "Together these used 30 vCPU-hours."]}}